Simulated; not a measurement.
{"formula": "ZrMoGe", "space_group": "Pnma", "property": "shifts of the vibrations at Γ with pressure", "method": {"name": "harmonic modes at Γ, from force constants by perturbation theory in r²SCAN, in cells with 2% less and more volume, with the shape and atoms relaxed", "program": "The DFT code, with our own scripts for the modes and their slopes", "known_error": "In our only test on a metal, Sb, the slope was nearly twice the measured one, while in 14 insulators without moments, half of 62 measured slopes, all under 10 cm⁻¹ per GPa, were met within 0.4."}, "notes": ["A Grüneisen parameter is −d ln ν/d ln V, and a slope is that times the frequency over the bulk modulus, both at zero pressure and 0 K.", "In our tests, two codes' Grüneisen parameters differed by up to 0.15 for lines above 170 cm⁻¹, and mostly by up to 0.4 for those from 90 to 150, and none under 90 was compared. For a line near 90 cm⁻¹ that pressure softens fast, they were −5.9 and −4.4.", "In our tests on 20 non-magnetic metals in r²SCAN, 1.5 times the k-points along each axis changed the highest line's Grüneisen parameter by 3% or less in 18, and by 10 and 14% in the other two.", "The k-points can move a metal's low modes far: in our tests a denser mesh raised one by half in one metal, and made a large imaginary one real in another."], "caution": "Some of these results are doubtful; see the notes after them.", "values": {"highest_mode_slope_cm-1_per_GPa": 2.9, "highest_mode_gruneisen_parameter": 1.74, "least_gruneisen_parameter_of_modes_from_50_cm-1": 1.1, "modes": [{"frequency_cm-1": 106, "symmetry": "Ag", "allowed_in": "Raman", "gruneisen_parameter": 1.1, "slope_cm-1_per_GPa": 0.7, "kinetic_energy_and_motion": "Zr 46%, Ge 45%"}, {"frequency_cm-1": 118, "symmetry": "B1g", "allowed_in": "Raman", "gruneisen_parameter": 1.8, "slope_cm-1_per_GPa": 1.2, "kinetic_energy_and_motion": "Zr 49%, Ge 38%"}, {"frequency_cm-1": 119, "symmetry": "Ag", "allowed_in": "Raman", "gruneisen_parameter": 1.5, "slope_cm-1_per_GPa": 1.0, "kinetic_energy_and_motion": "Zr 36%, Ge 35%, Mo 29%"}, {"frequency_cm-1": 124, "symmetry": "B1u", "allowed_in": "infrared", "gruneisen_parameter": 1.3, "slope_cm-1_per_GPa": 0.9, "kinetic_energy_and_motion": "Mo 47%, Ge 30%, Zr 23%"}, {"frequency_cm-1": 131, "symmetry": "Au", "allowed_in": "neither Raman nor infrared", "gruneisen_parameter": 1.4, "slope_cm-1_per_GPa": 1.0, "kinetic_energy_and_motion": "Mo 77%, Ge 20%"}, {"frequency_cm-1": 141, "symmetry": "B3u", "allowed_in": "infrared", "gruneisen_parameter": 1.3, "slope_cm-1_per_GPa": 1.0, "kinetic_energy_and_motion": "Zr 43%, Mo 30%, Ge 28%"}, {"frequency_cm-1": 151, "symmetry": "B3g", "allowed_in": "Raman", "gruneisen_parameter": 1.8, "slope_cm-1_per_GPa": 1.5, "kinetic_energy_and_motion": "Mo 58%, Ge 42%"}, {"frequency_cm-1": 154, "symmetry": "B3u", "allowed_in": "infrared", "gruneisen_parameter": 1.9, "slope_cm-1_per_GPa": 1.6, "kinetic_energy_and_motion": "Zr 82%"}, {"frequency_cm-1": 155, "symmetry": "B2g", "allowed_in": "Raman", "gruneisen_parameter": 1.9, "slope_cm-1_per_GPa": 1.6, "kinetic_energy_and_motion": "Zr 74%, Ge 24%"}, {"frequency_cm-1": 169, "symmetry": "B2g", "allowed_in": "Raman", "gruneisen_parameter": 1.7, "slope_cm-1_per_GPa": 1.6, "kinetic_energy_and_motion": "Ge 48%, Mo 28%, Zr 24%"}, {"frequency_cm-1": 176, "symmetry": "Au", "allowed_in": "neither Raman nor infrared", "gruneisen_parameter": 1.82, "slope_cm-1_per_GPa": 1.8, "kinetic_energy_and_motion": "Zr 97%"}, {"frequency_cm-1": 180, "symmetry": "B3g", "allowed_in": "Raman", "gruneisen_parameter": 1.86, "slope_cm-1_per_GPa": 1.9, "kinetic_energy_and_motion": "Zr 99%"}, {"frequency_cm-1": 183, "symmetry": "Ag", "allowed_in": "Raman", "gruneisen_parameter": 2.48, "slope_cm-1_per_GPa": 2.5, "kinetic_energy_and_motion": "Zr 57%, Mo 31%"}, {"frequency_cm-1": 183, "symmetry": "B2u", "allowed_in": "infrared", "gruneisen_parameter": 1.87, "slope_cm-1_per_GPa": 1.9, "kinetic_energy_and_motion": "Mo 58%, Zr 40%"}, {"frequency_cm-1": 183, "symmetry": "B1u", "allowed_in": "infrared", "gruneisen_parameter": 1.56, "slope_cm-1_per_GPa": 1.6, "kinetic_energy_and_motion": "Mo 62%, Zr 28%"}, {"frequency_cm-1": 184, "symmetry": "B2g", "allowed_in": "Raman", "gruneisen_parameter": 1.84, "slope_cm-1_per_GPa": 1.9, "kinetic_energy_and_motion": "Zr 66%, Mo 27%"}, {"frequency_cm-1": 186, "symmetry": "B1g", "allowed_in": "Raman", "gruneisen_parameter": 1.61, "slope_cm-1_per_GPa": 1.7, "kinetic_energy_and_motion": "Mo 72%, Zr 27%"}, {"frequency_cm-1": 195, "symmetry": "B1u", "allowed_in": "infrared", "gruneisen_parameter": 1.84, "slope_cm-1_per_GPa": 2.0, "kinetic_energy_and_motion": "Zr 87%"}, {"frequency_cm-1": 196, "symmetry": "Ag", "allowed_in": "Raman", "gruneisen_parameter": 1.38, "slope_cm-1_per_GPa": 1.5, "kinetic_energy_and_motion": "Mo 64%, Zr 28%"}, {"frequency_cm-1": 200, "symmetry": "B3u", "allowed_in": "infrared", "gruneisen_parameter": 1.89, "slope_cm-1_per_GPa": 2.1, "kinetic_energy_and_motion": "Mo 93%; stretches Mo–Ge"}, {"frequency_cm-1": 213, "symmetry": "B2g", "allowed_in": "Raman", "gruneisen_parameter": 1.99, "slope_cm-1_per_GPa": 2.4, "kinetic_energy_and_motion": "Mo 59%, Ge 22%, Zr 19%; stretches Mo–Ge"}, {"frequency_cm-1": 228, "symmetry": "Au", "allowed_in": "neither Raman nor infrared", "gruneisen_parameter": 1.62, "slope_cm-1_per_GPa": 2.1, "kinetic_energy_and_motion": "Ge 77%, Mo 22%; stretches Mo–Ge"}, {"frequency_cm-1": 230, "symmetry": "B1u", "allowed_in": "infrared", "gruneisen_parameter": 1.53, "slope_cm-1_per_GPa": 2.0, "kinetic_energy_and_motion": "Ge 75%, Zr 24%"}, {"frequency_cm-1": 242, "symmetry": "B2g", "allowed_in": "Raman", "gruneisen_parameter": 1.49, "slope_cm-1_per_GPa": 2.0, "kinetic_energy_and_motion": "Mo 65%, Ge 33%; stretches Mo–Ge"}, {"frequency_cm-1": 244, "symmetry": "B3u", "allowed_in": "infrared", "gruneisen_parameter": 1.8, "slope_cm-1_per_GPa": 2.5, "kinetic_energy_and_motion": "Ge 60%, Zr 37%"}, {"frequency_cm-1": 244, "symmetry": "B3g", "allowed_in": "Raman", "gruneisen_parameter": 1.62, "slope_cm-1_per_GPa": 2.2, "kinetic_energy_and_motion": "Ge 58%, Mo 41%; stretches Mo–Ge"}, {"frequency_cm-1": 246, "symmetry": "B2u", "allowed_in": "infrared", "gruneisen_parameter": 1.53, "slope_cm-1_per_GPa": 2.1, "kinetic_energy_and_motion": "Ge 69%, Zr 25%; stretches Mo–Ge"}, {"frequency_cm-1": 250, "symmetry": "B1g", "allowed_in": "Raman", "gruneisen_parameter": 1.78, "slope_cm-1_per_GPa": 2.5, "kinetic_energy_and_motion": "Ge 60%, Zr 24%, Mo 16%; stretches Mo–Ge"}, {"frequency_cm-1": 254, "symmetry": "Ag", "allowed_in": "Raman", "gruneisen_parameter": 1.74, "slope_cm-1_per_GPa": 2.5, "kinetic_energy_and_motion": "Ge 51%, Zr 31%, Mo 18%"}, {"frequency_cm-1": 258, "symmetry": "B2g", "allowed_in": "Raman", "gruneisen_parameter": 1.63, "slope_cm-1_per_GPa": 2.4, "kinetic_energy_and_motion": "Ge 65%, Mo 19%, Zr 16%; stretches Mo–Ge"}, {"frequency_cm-1": 265, "symmetry": "B3u", "allowed_in": "infrared", "gruneisen_parameter": 1.67, "slope_cm-1_per_GPa": 2.5, "kinetic_energy_and_motion": "Ge 72%, Mo 25%; stretches Mo–Ge"}, {"frequency_cm-1": 288, "symmetry": "B1u", "allowed_in": "infrared", "gruneisen_parameter": 1.81, "slope_cm-1_per_GPa": 2.9, "kinetic_energy_and_motion": "Ge 55%, Mo 42%; stretches Mo–Ge"}, {"frequency_cm-1": 297, "symmetry": "Ag", "allowed_in": "Raman", "gruneisen_parameter": 1.74, "slope_cm-1_per_GPa": 2.9, "kinetic_energy_and_motion": "Mo 49%, Ge 49%; stretches Mo–Ge"}], "bulk_modulus_GPa": 178, "percent_change_of_axes_for_1_percent_of_volume": {"a": 0.3, "b": 0.41, "c": 0.29}}, "structure": {"cell": {"a": 7.028, "b": 3.574, "c": 8.343}, "sites": [["Zr", "4c", 0.0485, 0.25, 0.1676], ["Mo", "4c", 0.1277, 0.25, 0.5598], ["Ge", "4c", 0.2509, 0.25, 0.8615]], "relaxed_in": "r²SCAN", "starting_structure": "a calculated one from the Materials Project"}, "ground_state": {"method": "r²SCAN", "program": "dft", "energy_above_hull_meV_per_atom": 0, "magnetic_order": "none"}, "notes_on_the_results": {"notes": ["If it's really a metal, free electrons largely hide the infrared lines.", "A separate calculation of its harmonic spectrum, by frozen waves, found no imaginary mode at its own wavevectors."]}, "run_times": {"this_property": ["r²SCAN relaxation in a fixed cell, 6 runs (12 atoms, 400 k-points): from 43 s (3 steps) to 1.7 min (4 steps) on 4 vCPUs, summing to 7.7 min.", "r²SCAN DFPT Γ-point phonons with their ground state, 3 runs (12 atoms, 400 k-points): 13 to 19 min each on 16 vCPUs (AMD EPYC), summing to 45 min.", "Together these used 13 vCPU-hours."]}}